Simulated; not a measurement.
{"property": "hyperfine couplings of a paramagnetic defect, as ESR and ENDOR would see them", "host": "wurtzite GaN", "formula": "GaN", "defect": "Na on a site of Ga", "symbol": "Na_Ga", "charge": -1, "spin_S": "1/2", "method": "Every coupling is calculated by DFT, and not measured, in the plane-wave PAW program VASP 6.6.1 (a patched build), with the tensors as in Szász, Hornos, Marsman and Gali (Phys. Rev. B 88, 075202). Each is under its method's name: the screened hybrid HSE06; DD-PBE0, an unscreened hybrid with a share of 1/ε∞ = 0.184 of exact exchange (with ε∞ from r²SCAN in our DFT code); the meta-GGA r²SCAN; or the GGA PBEsol. With less exact exchange a trapped carrier tends to spread further. The cell has 156 sites, on r²SCAN's lattice from our DFT code, with the Γ point alone, a cutoff of 405 eV and the PAW files Ga_d_GW, N and Na_pv. The starting structure and the spin came from an earlier search over sites, shapes and spins, in r²SCAN and HSE06 in our DFT code. HSE06 relaxed it at that spin, aiming at forces under 0.05 eV/Å. Each method was then made self-consistent at that one structure and spin, from HSE06's orbitals. To show the one k-point's error, which is probably smaller in the hybrids, PBEsol was also run on a 2×2×2 Monkhorst–Pack mesh. The contact term includes VASP's perturbative term for the core's polarisation at N, which VASP finds with a GGA's potential in every method. It leaves out the frozen core's polarisation at Ga and Na. The calculation is scalar-relativistic, with no spin–orbit coupling, and so has no g shift and no orbital term. It has no vibrations either. Nuclear spins, moments and abundances are from EasySpin's table, after Stone (IAEA INDC(NDS)-0658 and 0650).", "lab_check": "For nuclei other than transition-metal guests' own, the method passed its check against 73 measured couplings of 45 centres: HSE06's median error in a coupling's size was 7%, with 65 within 30%. DD-PBE0's was 7%, r²SCAN's 10% and PBEsol's 19%. HSE06's median error in 16 measured quadrupole couplings' sizes was 8%, and 58 of 71 centres had the point group of their source's model. Signs weren't checked, and many of the measured values were read from abstracts or from others' tables. Another 8 measured centres have no finished calculation.", "known_error": "In tests in HSE06 on a few centres, the largest coupling of the atom with the most spin changed by up to 7% in a cell twice as large (5 centres, in SiC, AlN, Si₃N₄ and HfO₂), by up to 3% with a higher cutoff and finer grids (9 centres), and by under 1% when relaxed further (10). In the first two of those tests, weaker couplings changed by up to 11% and 6%. All of those were at the Γ point. For five more centres in smaller cells of InGaZnO₄, In₂O₃ and ZnO, three of them at a mean-value point, the higher cutoff and finer grids changed none by over 4%. In narrower gaps the spin reaches further, and the errors are larger: for Se⁺ in Si, in PBEsol, 512 sites on a mesh changed the nearest Si's coupling by about 20%, and a weaker one by over a factor of two. Each PAW file was tested on a few small radicals or free ions, against all-electron X2C in PySCF in the same functional, with the coupling's operator by our own code. Each isotope below has VASP's error in a for the worst test with s-like spin, and for the worst with pure p or d spin, whose a comes from polarisation alone, where there was such a test. Those errors are percentages of the all-electron HSE06 value, and a positive one lies on the side away from zero. With p or d spin, much of r²SCAN's and PBEsol's difference from HSE06 in a is this error in the core's treatment, so b and the atoms' spins compare the functionals more fairly. The field gradients weren't tested in that way. Quadrupole couplings of B, Zn, Ga, Ge and In may be somewhat off. Searching 47 defects again, with three times the random moves, found a state that was over 0.1 eV lower at 5 of their 154 stable charges (3%), all in oxides.", "definitions": "Couplings are for H = S·A·I, with the state's whole spin S, and include the sign of the isotope's magnetic moment. The isotropic part a is the contact term. The axial part b is half of the dipolar principal value of largest size, so an axial tensor has a + 2b along its axis and a − b across it. At g = 2, 28.0 MHz splits a line by 1 mT. Vzz is the electric field gradient's principal value of largest size, and η is |Vxx − Vyy|/|Vzz|. In the methods other than HSE06, b and Vzz are from the principal values whose axes lie nearest to HSE06's. An atom's spin is the net spin, in electrons, of all the space that is nearer to it than to any other atom, so a vacancy's is shared among its neighbours. The parts by angular momentum are those within its PAW sphere, which misses much of a diffuse orbital and can take in some of a neighbour's. Places are in Å from the defect's middle. They and the axes are in the Cartesian frame of the primitive cell below. A small v is a vacancy.", "structure_in_HSE06": {"in_words": "One Na lies on a 4-fold site of Ga, with 4 N at 2.19 to 2.26 Å.", "atoms_as_element_x_y_z_spin": ["Na 0.00 0.00 0.00 0.02", "N 0.01 2.08 -0.68 0.02", "N 1.81 -1.02 -0.68 0.02", "N 0.01 0.01 2.20 0.02", "N -1.86 -1.07 -0.72 0.79"]}, "spin_on_all_atoms_by_element": {"HSE06": {"Ga": -0.02, "N": 0.99, "Na": 0.03}, "DD-PBE0": {"Ga": -0.02, "N": 0.99, "Na": 0.02}, "r²SCAN": {"Ga": -0.02, "N": 1.0, "Na": 0.02}, "PBEsol": {"Ga": 0.0, "N": 0.98, "Na": 0.02}, "PBEsol on the mesh": {"Ga": 0.0, "N": 0.98, "Na": 0.02}}, "isotopes": {"²³Na": {"I": "3/2", "γ/2π_MHz/T": 11.269, "Q_barn": 0.104, "natural_abundance_percent": 100.0, "tests_on_radicals": {"with s-like spin": {"all_electron_a_in_HSE06_MHz": 877, "VASP's_error_percent": {"HSE06": -3, "r²SCAN": -13, "PBEsol": -3}}}}, "¹⁴N": {"I": "1", "γ/2π_MHz/T": 3.078, "Q_barn": 0.02044, "natural_abundance_percent": 99.632, "tests_on_radicals": {"with s-like spin": {"all_electron_a_in_HSE06_MHz": 127, "VASP's_error_percent": {"HSE06": 2, "r²SCAN": 13, "PBEsol": 5}}, "with pure p spin": {"all_electron_a_in_HSE06_MHz": 26.2, "VASP's_error_percent": {"HSE06": 6, "r²SCAN": 67, "PBEsol": 22}}, "VASP's_error_in_b_in_HSE06_percent": 3}}, "⁶⁹Ga": {"I": "3/2", "γ/2π_MHz/T": 10.248, "Q_barn": 0.171, "natural_abundance_percent": 60.108, "tests_on_radicals": {"with s-like spin": {"all_electron_a_in_HSE06_MHz": 1783, "VASP's_error_percent": {"HSE06": -1, "r²SCAN": -3, "PBEsol": 0}}, "with pure p spin": {"all_electron_a_in_HSE06_MHz": -310, "VASP's_error_percent": {"HSE06": 22, "r²SCAN": 31, "PBEsol": 5}}, "VASP's_error_in_b_in_HSE06_percent": -2}}}, "about_the_shells": "No symmetry was imposed on the runs. The approximate point group has those of the crystal's operations that keep the nearby atoms within 0.07 Å (0.2 Å in a flexible network, if its bonds match), and the main spins and their couplings within 15%, in HSE06 or on a mesh if one was run. Spins and tensors are averaged over it, since the supercell and its k-point often have less symmetry than the defect. Where they split like nuclei by more than that, the group found is too low. A shell is the nuclei of one element that lie about as far from the defect's middle and whose principal values match within about 5% of the largest, by symmetry or by chance. Its values are their mean, and its place, neighbours and axis are those of one of them. Only the defect's own atoms, those with the most spin and the most strongly coupled are given, and none that lies nearly as close to the defect's image in the next cell. The values are for one frozen structure, whose spin can be gathered on fewer atoms than ESR finds. A real centre that hops or tunnels between like distortions shows their average, and one on another of the host's sites may differ.", "approximate_point_group": "Cs", "shells": [{"nucleus": "²³Na", "count": 1, "role": "the defect's own", "place_Å": "0.00 0.00 0.00", "from_the_nearest_atom_with_the_most_spin_Å": 2.26, "neighbours": "4 N at 2.19 to 2.26 Å", "spin_on_each_atom": {"HSE06": 0.025, "DD-PBE0": 0.023, "r²SCAN": 0.021, "PBEsol": 0.02, "PBEsol on the mesh": 0.021}, "spin_in_its_sphere_in_HSE06": {"s": -0.001, "p": 0.009}, "isotropic_a_MHz": {"HSE06": -7.92, "DD-PBE0": -14.5, "r²SCAN": -19.5, "PBEsol": -16.5, "PBEsol on the mesh": -17.6}, "axial_b_MHz": {"HSE06": 10.7, "DD-PBE0": 10.6, "r²SCAN": 10.3, "PBEsol": 8.14, "PBEsol on the mesh": 8.51}, "principal_values_in_HSE06_MHz": [-18.6, -18.6, 13.4], "axis_of_b_in_HSE06": "0.82 0.47 0.32", "quadrupole_coupling_eQVzz/h_MHz": {"HSE06": 6.19, "DD-PBE0": 5.97, "r²SCAN": 5.43, "PBEsol": 4.03, "PBEsol on the mesh": 4.11}, "η_in_HSE06": 0.15}, {"nucleus": "¹⁴N", "count": 1, "role": "the one with the most spin in HSE06", "place_Å": "-1.86 -1.07 -0.72", "neighbours": "3 Ga at 1.94 to 1.95 Å and 1 Na at 2.26 Å", "spin_on_each_atom": {"HSE06": 0.791, "DD-PBE0": 0.75, "r²SCAN": 0.696, "PBEsol": 0.496, "PBEsol on the mesh": 0.502}, "spin_in_its_sphere_in_HSE06": {"s": 0.02, "p": 0.519}, "isotropic_a_MHz": {"HSE06": 27.4, "DD-PBE0": 24.3, "r²SCAN": 46.8, "PBEsol": 14.0, "PBEsol on the mesh": 14.2}, "core's_part_of_a_in_HSE06_MHz": -37.8, "axial_b_MHz": {"HSE06": 37.1, "DD-PBE0": 35.5, "r²SCAN": 33.3, "PBEsol": 23.0, "PBEsol on the mesh": 23.3}, "principal_values_in_HSE06_MHz": [102, -9.75, -9.7], "axis_of_b_in_HSE06": "0.82 0.47 0.32", "quadrupole_coupling_eQVzz/h_MHz": {"HSE06": 4.14, "DD-PBE0": 3.79, "r²SCAN": 3.22, "PBEsol": 1.38, "PBEsol on the mesh": 1.43}, "η_in_HSE06": 0.03}, {"nucleus": "⁶⁹Ga", "count": 2, "place_Å": "-1.57 -2.82 0.06", "from_the_nearest_atom_with_the_most_spin_Å": 1.94, "neighbours": "4 N at 1.93 to 1.94 Å", "spin_on_each_atom": {"HSE06": -0.007, "DD-PBE0": -0.006, "r²SCAN": -0.007, "PBEsol": -0.002, "PBEsol on the mesh": -0.002}, "spin_in_its_sphere_in_HSE06": {"s": -0.006, "p": -0.012, "d": 0.009}, "isotropic_a_MHz": {"HSE06": -99.2, "DD-PBE0": -94.1, "r²SCAN": -95.3, "PBEsol": -66.3, "PBEsol on the mesh": -65.5}, "axial_b_MHz": {"HSE06": 0.67, "DD-PBE0": 0.94, "r²SCAN": 1.27, "PBEsol": 1.69, "PBEsol on the mesh": 1.62}, "principal_values_in_HSE06_MHz": [-100, -99.6, -97.8], "axis_of_b_in_HSE06": "0.74 0.61 0.27", "quadrupole_coupling_eQVzz/h_MHz": {"HSE06": 15.1, "DD-PBE0": 14.5, "r²SCAN": 13.3, "PBEsol": 10.9, "PBEsol on the mesh": 10.9}, "η_in_HSE06": 0.21}, {"nucleus": "⁶⁹Ga", "count": 1, "place_Å": "-1.58 -0.91 -2.64", "from_the_nearest_atom_with_the_most_spin_Å": 1.95, "neighbours": "4 N at 1.93 to 1.95 Å", "spin_on_each_atom": {"HSE06": -0.005, "DD-PBE0": -0.004, "r²SCAN": -0.006, "PBEsol": 0.0, "PBEsol on the mesh": -0.001}, "spin_in_its_sphere_in_HSE06": {"s": -0.005, "p": -0.012, "d": 0.01}, "isotropic_a_MHz": {"HSE06": -91.4, "DD-PBE0": -87.4, "r²SCAN": -91.1, "PBEsol": -63.1, "PBEsol on the mesh": -62.7}, "axial_b_MHz": {"HSE06": 2.49, "DD-PBE0": 2.47, "r²SCAN": 2.33, "PBEsol": 2.49, "PBEsol on the mesh": 2.44}, "principal_values_in_HSE06_MHz": [-95.8, -91.9, -86.4], "axis_of_b_in_HSE06": "0.73 0.42 -0.54", "quadrupole_coupling_eQVzz/h_MHz": {"HSE06": 17.2, "DD-PBE0": 16.3, "r²SCAN": 14.7, "PBEsol": 11.3, "PBEsol on the mesh": 11.5}, "η_in_HSE06": 0.31}, {"nucleus": "⁶⁹Ga", "count": 1, "place_Å": "-4.76 -2.74 0.04", "from_the_nearest_atom_with_the_most_spin_Å": 3.43, "neighbours": "4 N at 1.94 to 1.95 Å", "spin_on_each_atom": {"HSE06": -0.002, "DD-PBE0": -0.002, "r²SCAN": -0.002, "PBEsol": -0.001, "PBEsol on the mesh": -0.001}, "spin_in_its_sphere_in_HSE06": {"s": -0.001, "p": -0.001}, "isotropic_a_MHz": {"HSE06": -9.65, "DD-PBE0": -10.1, "r²SCAN": -12.5, "PBEsol": -11.4, "PBEsol on the mesh": -11.3}, "axial_b_MHz": {"HSE06": 0.49, "DD-PBE0": 0.49, "r²SCAN": 0.53, "PBEsol": 0.45, "PBEsol on the mesh": 0.42}, "principal_values_in_HSE06_MHz": [-10.3, -9.95, -8.66], "axis_of_b_in_HSE06": "0.85 0.49 -0.22", "quadrupole_coupling_eQVzz/h_MHz": {"HSE06": 2.04, "DD-PBE0": 1.99, "r²SCAN": 1.98, "PBEsol": 1.9, "PBEsol on the mesh": 2.05}, "η_in_HSE06": 0.85}, {"nucleus": "¹⁴N", "count": 2, "place_Å": "-3.18 -3.68 -0.61", "from_the_nearest_atom_with_the_most_spin_Å": 2.93, "neighbours": "4 Ga at 1.94 to 1.96 Å", "spin_on_each_atom": {"HSE06": 0.047, "DD-PBE0": 0.05, "r²SCAN": 0.051, "PBEsol": 0.049, "PBEsol on the mesh": 0.048}, "spin_in_its_sphere_in_HSE06": {"s": 0.002, "p": 0.035}, "isotropic_a_MHz": {"HSE06": 4.49, "DD-PBE0": 4.01, "r²SCAN": 5.06, "PBEsol": 2.83, "PBEsol on the mesh": 2.98}, "core's_part_of_a_in_HSE06_MHz": -2.58, "axial_b_MHz": {"HSE06": 2.67, "DD-PBE0": 2.82, "r²SCAN": 2.92, "PBEsol": 2.6, "PBEsol on the mesh": 2.54}, "principal_values_in_HSE06_MHz": [9.83, 1.83, 1.82], "axis_of_b_in_HSE06": "0.59 0.81 0.05", "quadrupole_coupling_eQVzz/h_MHz": {"HSE06": 0.14, "DD-PBE0": 0.16, "r²SCAN": 0.16, "PBEsol": 0.16, "PBEsol on the mesh": 0.14}, "η_in_HSE06": 0.6}, {"nucleus": "⁶⁹Ga", "count": 2, "place_Å": "-3.16 -3.66 -2.56", "from_the_nearest_atom_with_the_most_spin_Å": 3.44, "neighbours": "4 N at 1.94 to 1.96 Å", "spin_on_each_atom": {"HSE06": -0.001, "DD-PBE0": -0.001, "r²SCAN": -0.001, "PBEsol": -0.001, "PBEsol on the mesh": -0.001}, "spin_in_its_sphere_in_HSE06": {"p": -0.001}, "isotropic_a_MHz": {"HSE06": -4.57, "DD-PBE0": -4.94, "r²SCAN": -6.19, "PBEsol": -6.72, "PBEsol on the mesh": -6.29}, "axial_b_MHz": {"HSE06": 0.43, "DD-PBE0": 0.41, "r²SCAN": 0.41, "PBEsol": 0.28, "PBEsol on the mesh": 0.3}, "principal_values_in_HSE06_MHz": [-5.22, -4.78, -3.71], "axis_of_b_in_HSE06": "0.49 0.78 0.39", "quadrupole_coupling_eQVzz/h_MHz": {"HSE06": 4.15, "DD-PBE0": 4.1, "r²SCAN": 3.99, "PBEsol": 3.4, "PBEsol on the mesh": 3.5}, "η_in_HSE06": 0.64}, {"nucleus": "⁶⁹Ga", "count": 2, "place_Å": "1.65 -0.92 -2.54", "from_the_nearest_atom_with_the_most_spin_Å": 3.96, "neighbours": "4 N at 1.87 to 1.98 Å", "spin_on_each_atom": {"HSE06": -0.001, "DD-PBE0": -0.001, "r²SCAN": -0.001, "PBEsol": 0.0, "PBEsol on the mesh": 0.0}, "spin_in_its_sphere_in_HSE06": {"p": -0.001}, "isotropic_a_MHz": {"HSE06": -4.69, "DD-PBE0": -5.7, "r²SCAN": -9.3, "PBEsol": -13.3, "PBEsol on the mesh": -13.9}, "axial_b_MHz": {"HSE06": 0.25, "DD-PBE0": 0.25, "r²SCAN": 0.26, "PBEsol": 0.15, "PBEsol on the mesh": 0.11}, "principal_values_in_HSE06_MHz": [-4.98, -4.91, -4.19], "axis_of_b_in_HSE06": "0.84 0.07 -0.54", "quadrupole_coupling_eQVzz/h_MHz": {"HSE06": -20.6, "DD-PBE0": -20.3, "r²SCAN": -19.5, "PBEsol": -19.0, "PBEsol on the mesh": -18.7}, "η_in_HSE06": 0.17}], "agreement_between_methods": {"about": "Each is against HSE06. The overlap is 1 − Σ|s − s′|/Σ(|s| + |s′|) over all atoms, and is 1 where their spins are the same. The counts and the mean are over the shells above that have a principal value of 5 MHz or more in HSE06, and the mean is of the changes' sizes, in the principal value whose axis lies nearest to that of HSE06's largest.", "DD-PBE0": {"overlap_of_the_atoms'_spins": 0.96, "shells_with_the_same_sign_of_a": "7 of 7", "same_strongest_shell": false, "mean_change_in_the_largest_principal_value_percent": 9}, "r²SCAN": {"overlap_of_the_atoms'_spins": 0.9, "shells_with_the_same_sign_of_a": "7 of 7", "same_strongest_shell": true, "mean_change_in_the_largest_principal_value_percent": 21}, "PBEsol": {"overlap_of_the_atoms'_spins": 0.71, "shells_with_the_same_sign_of_a": "7 of 7", "same_strongest_shell": false, "mean_change_in_the_largest_principal_value_percent": 28}}, "host_crystal": {"space_group": "P6_3mc", "primitive_cell_Å": ["3.1839 0.0000 0.0000", "-1.5920 2.7574 0.0000", "0.0000 0.0000 5.1846"], "supercell_matrix": [[3, -1, 1], [-2, -3, 2], [1, -2, -2]], "nearest_image_Å": 12.6}, "run_times": ["a rough start in PBEsol or PBEsol+U, an HSE06 relaxation, and the couplings in HSE06 and then in the three other methods, and in PBEsol on a mesh, in VASP (156 atoms): 8,804 s on 32 vCPUs (AMD EPYC)."]}